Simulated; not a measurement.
{"formula": "Rb2CdNpO6", "space_group": "Fm-3m", "property": "Bader charges", "method": {"name": "r²SCAN, with Bader's analysis of the density", "program": "our DFT code", "known_error": "In our tests on over 100 crystals, our DFT code's and VASP's mean charges of an element differed by 0.01 e in the median, and by about 0.3 e at most, in perchlorates, where our DFT code's match a calculation with all the electrons."}, "notes": ["A Bader charge is not an oxidation state: in a salt it's usually smaller, and in an alloy it also counts how the atoms share the space.", "Our own script averages the atoms' charges, and gives any maximum of the density on a bond between two like atoms of a non-metal or metalloid to those atoms.", "Electrons between the atoms, as in an electride, count as an atom's unless the density has a maximum there.", "The values leave out spin–orbit coupling.", "The remaining notes are on the crystal's structure and ground state.", "Without a U, r²SCAN can turn an insulating oxide or halide with moments into a metal.", "r²SCAN can give a metal moments that are too large, or that the real one lacks, and can choose the wrong order."], "caution": "The crystal's structure or ground state is in some doubt; see the notes after the results.", "structure": {"cell": {"a": 8.551}, "sites": [["Rb", "8c", 0.25, 0.25, 0.25], ["Cd", "4a", 0, 0, 0], ["Np", "4b", 0.5, 0.5, 0.5], ["O", "24e", 0.2674, 0, 0]], "relaxed_in": "r²SCAN", "starting_structure": "a calculated one from the Alexandria database"}, "values": {"mean_charges_e": {"Rb": 0.86, "Cd": 1.4, "Np": 2.9, "O": -1.0}, "mean_basin_volumes_Å3": {"Rb": 22.1, "Cd": 14.2, "Np": 12.7, "O": 14.2}}, "ground_state": {"method": "r²SCAN", "program": "our DFT code", "energy_above_hull_meV_per_atom": 105, "magnetic_order": "ferromagnetic", "kind_of_order_is_decided_in_this_method": false}, "notes_on_the_results": {"notes": ["The remaining notes are on the crystal's structure and ground state.", "The magnetic order is undecided, since the lowest states are too close to rank with confidence.", "Spin–orbit coupling takes the ground state's density of states at the Fermi level from 0.46 to 0.56 per eV per atom."]}, "run_times": {"this_property": ["Our DFT code, r²SCAN single point with Bader charges (10 atoms, 8×8×8 k-mesh, spin-polarised): 41 s on 4 vCPUs (Intel Xeon)."]}}